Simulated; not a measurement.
{"formula": "BeAl2O4", "space_group": "Pnma", "property": "the electronic and static permittivities, Born charges and optical vibrations at Γ", "method": {"name": "the dielectric response, starting from the crystal as relaxed in PBE0", "program": "our DFT code", "run_in": "PBE0", "as_run": ["Our DFT code calculated the response to a field and the vibrations at Γ by perturbation theory in PBE0, for the relaxed crystal. The force constants come from a coarser k-mesh than usual, and are corrected by the change that r²SCAN shows between the two."], "by_quantity": ["birefringence: PBE0, of the electrons alone, at long wavelengths; in size", "refractive index: PBE0, of the electrons alone, at long wavelengths"], "in_general": "Perturbation theory gives the electronic permittivity and, except in most magnets, the Born charges. Where it can't take the ground state's functional, another stands in. Harmonic vibrations give the ions' part. Against measurements, r²SCAN's electronic permittivity was typically 5% off (HSE06's 2%), at worst 31% high or 66% low, and the top frequency 3%. Across 120 crystals, r²SCAN's static permittivity was typically 4% off below 20, and 21% above. Our DFT code gives the electrons' response and force constants. A repeat uses VASP. Our own scripts take slopes where runs give only forces or Berry phases, impose symmetry and sum rules, find the modes, and apply Gonze and Lee's formulas."}, "notes": ["Our DFT code calculated the response to a field and the vibrations at Γ by perturbation theory in PBE0, for the relaxed crystal. The force constants come from a coarser k-mesh than usual, and are corrected by the change that r²SCAN shows between the two."], "values": {"electronic_permittivity": 2.96, "static_permittivity": 8.9, "refractive_index": 1.722, "birefringence": 0.005, "lowest_optical_vibration_at_Γ_in_cm⁻¹": 161, "highest_vibration_at_Γ_without_the_longitudinal_shift_in_cm⁻¹": 975, "highest_vibration_at_Γ_with_the_longitudinal_shift_in_cm⁻¹": 1103}, "structure": {"cell": {"a": 9.39, "b": 5.466, "c": 4.416}, "sites": [["Be", "4c", 0.0925, 0.25, 0.4325], ["Al", "4a", 0, 0, 0], ["Al", "4c", 0.2726, 0.25, 0.9948], ["O", "4c", 0.0903, 0.25, 0.7866], ["O", "4c", 0.4334, 0.25, 0.241], ["O", "8d", 0.1632, 0.0159, 0.2568]], "relaxed_in": "PBE0", "starting_structure": "a measured one from the Crystallography Open Database"}, "notes_on_the_results": {"notes": ["Electronic permittivity ε∞, with the ions held: 2.96 along a, 2.98 along b and 2.96 along c, with a mean of 2.96. Well below the gap and above the vibrations, the mean gives a refractive index of 1.722, and the birefringence is 0.005.", "Born charges in e, as means over directions: Be +1.77 (principal values +1.62, +1.71 and +1.98), Al1 +2.86 (principal values +2.68, +2.73 and +3.17), Al2 +3.07, O1 −1.92 (principal values −2.19, −1.79 and −1.79), O2 −1.93 (principal values −2.22, −1.81 and −1.76), O3 −1.93 (principal values −2.23, −1.82 and −1.74).", "Static permittivity, with the ions free and the cell held: 9.27 along a, 9.05 along b and 8.24 along c, with a mean of 8.85. Of the 5.89 that the ions add to the mean, 0.85 comes from the vibration at 496 cm⁻¹ (kinetic energy 65% Al, 24% O and 11% Be), 0.68 from that at 525 cm⁻¹ (65% O and 33% Al) and 0.63 from that at 428 cm⁻¹ (56% Al, 28% O and 16% Be). The lowest vibration that adds 0.1 or more is at 356 cm⁻¹ (74% Al and 20% O), and adds 0.38. The polar vibrations' mean frequency, weighted by what each adds and taken over inverse squares, is 482 cm⁻¹.", "Optical vibrations at Γ, without the longitudinal shift, run from 161 to 975 cm⁻¹, and number 81. The lowest one's kinetic energy is 48% Al and 44% O, and the highest one's 78% Be and 17% O. With the field that a long polar wave brings, the highest frequency in any direction is 1103 cm⁻¹, and that vibration's kinetic energy is 60% Be and 34% O."]}, "run_times": {"this_calculation": ["Our DFT code, PBE0 DFPT Γ-point phonons with their ground state (28 atoms, 18 k-points): 18 min on 16 vCPUs (Intel Xeon).", "Our DFT code, r²SCAN DFPT Γ-point phonons with their ground state, 2 runs (28 atoms): 5.4 min (18 k-points) and 8.8 min (48 k-points) on 16 vCPUs (Intel Xeon).", "Our DFT code, PBE0 single point (28 atoms, 12 k-points): 19 s on 16 vCPUs (Intel Xeon).", "Our DFT code, PBE0 DFPT permittivity and Born charges with their ground state (28 atoms, 12 k-points): 2.3 min on 16 vCPUs (Intel Xeon).", "Together these used 9.4 vCPU-hours."]}}